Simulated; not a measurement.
{"formula": "Ca5Ag2N2", "space_group": "C2/m", "property": "electric field gradients and quadrupole couplings", "method": {"name": "r²SCAN+rVV10", "program": "dft", "known_error": "In our tests on 74 crystals, 83 quadrupole couplings of various elements lay typically 10% from the measured ones, and within 25% four times in five, though small ones can be far off."}, "notes": ["The gradients are for atoms at rest. Vzz is the tensor's principal value of largest size. A coupling is the size of eQVzz/h, for the isotope's tabulated quadrupole moment Q (Stone, IAEA, INDC(NDS)-0833, 2021). A site's number counts its element's sites in the structure's order."], "caution": "Some of these results are doubtful; see the notes after them.", "structure": {"cell": {"a": 14.441, "b": 4.509, "c": 6.901, "beta": 95.25}, "sites": [["Ca", "2a", 0, 0, 0], ["Ca", "4i", 0.1316, 0, 0.5893], ["Ca", "4i", 0.3229, 0, 0.9808], ["Ag", "4i", 0.4743, 0, 0.6806], ["N", "4i", 0.1578, 0, 0.9071]], "relaxed_in": "r²SCAN+rVV10", "starting_structure": "a calculated one from the Alexandria database"}, "values": {"sites": {"Ca1": {"Vzz_1e21_V_per_m2": -9.33, "asymmetry": 0.0, "isotope": "43Ca", "quadrupole_coupling_size_MHz": 9.2, "highest_NQR_line_MHz": 1.97}, "Ca2": {"Vzz_1e21_V_per_m2": -6.64, "asymmetry": 0.13, "isotope": "43Ca", "quadrupole_coupling_size_MHz": 6.55, "highest_NQR_line_MHz": 1.4}, "Ca3": {"Vzz_1e21_V_per_m2": 5.72, "asymmetry": 0.92, "isotope": "43Ca", "quadrupole_coupling_size_MHz": 5.64, "highest_NQR_line_MHz": 1.1}, "Ag": {"Vzz_1e21_V_per_m2": -3.91, "asymmetry": 0.19}, "N": {"Vzz_1e21_V_per_m2": -0.68, "asymmetry": 0.32, "Vzz_axis": "at 52° to its shortest bond (to Ca)", "isotope": "14N", "quadrupole_coupling_size_MHz": 0.337, "highest_NQR_line_MHz": 0.28}}}, "ground_state": {"method": "r²SCAN+rVV10", "program": "dft", "energy_above_hull_meV_per_atom": 142, "magnetic_order": "none"}, "notes_on_the_results": {"notes": ["By Löwdin's projections, N's p orbital along the axis of Vzz holds 1.45 electrons, and the two across it 1.44 each on average. These counts move charge from anions to cations, so they compare only between sites with like neighbours, and to about 0.03 electron. In our tests an imbalance of under 0.2 electron followed the gradient poorly.", "At Ca1, Ca2, Ca3 and Ag, a coarser mesh of k-points may change the gradient by up to a quarter, or by 0.04 × 10²¹ V/m² where it is small.", "Where the asymmetry is near 1, Vzz's sign and axis say little."]}, "run_times": {"this_property": ["r²SCAN+rVV10 single point with electric field gradients, 2 runs (9 atoms): 13 s (900 k-points) and 41 s (1,920 k-points) on 16 vCPUs.", "r²SCAN+rVV10 single point (9 atoms, 432 k-points): 23 s on 16 vCPUs (Intel Xeon).", "Together these used 21 vCPU-minutes."]}}